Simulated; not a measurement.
{"formula": "Nd10S19", "space_group": "P4_2/n", "property": "effective masses", "method": {"name": "r²SCAN without spin–orbit coupling or phonons, as the bare bands' conductivity masses, averaged over each edge's carriers at 300 K", "program": "Our DFT code and BoltzTraP2 26.3.1", "known_error": "We have no test with 4f electrons in the core, and in our tests against HSE06 with spin–orbit coupling, r²SCAN's mean masses were 8% off for the electrons of 12 semiconductors and 13% off for the holes of nine, which were mostly too light."}, "notes": ["A carrier's mass is the harmonic mean over directions.", "The distance to the next band is the least at one k-point, among the states within 0.1 eV of the edge.", "Real 4f levels, which are left out, can lie within the gap, and then take the place of a band edge.", "Values are capped at 50 mₑ. A heavier mass is only rough, and the interpolation's noise can make it far too light.", "The remaining notes are on the crystal's structure and ground state.", "Nd is calculated as trivalent, with its 4f electrons held in the core, so their moment and levels are left out. Its PAW file is pslibrary's, regenerated with an added f projector that was set by agreement with VASP."], "structure": {"origin_choice": 2, "cell": {"a": 8.967, "c": 16.221}, "sites": [["Nd", "4e", 0.75, 0.25, 0.1142], ["Nd", "8g", 0.0408, 0.1517, 0.3774], ["Nd", "8g", 0.0557, 0.1455, 0.8973], ["S", "2a", 0.25, 0.25, 0.25], ["S", "4e", 0.75, 0.25, 0.4342], ["S", "8g", 0.0298, 0.6978, 0.2509], ["S", "8g", 0.049, 0.1517, 0.0737], ["S", "8g", 0.0532, 0.1482, 0.5619], ["S", "8g", 0.0779, 0.612, 0.7501]], "relaxed_in": "r²SCAN", "starting_structure": "a calculated one from the Materials Project"}, "values": {"electron_mass_mₑ": 0.4, "electron_masses_by_direction_mₑ": {"in the ab plane": 0.34, "along c": 0.65}, "electron_density_of_states_mass_mₑ": 0.41, "effective_density_of_conduction_states_at_300_K_per_cm3": 6.7e+18, "conduction_bottom_at": "Γ", "distance_to_the_next_conduction_band_eV": 0.25, "hole_mass_mₑ": 2.0, "hole_masses_by_direction_mₑ": {"in the ab plane": 1.3, "along c": "over 50"}, "hole_density_of_states_mass_mₑ": 3.9, "effective_density_of_valence_states_at_300_K_per_cm3": 1.9e+20, "valence_top_at": "Γ", "distance_to_the_next_valence_band_eV": 0.0}, "ground_state": {"method": "r²SCAN", "program": "our DFT code", "energy_above_hull_meV_per_atom": 0, "magnetic_order_without_4f_moments": "none"}, "notes_on_the_results": {"notes": ["Holes, whose edge lies at Γ: 1.32 mₑ in the ab plane and 89 along c, with a harmonic mean of 1.96. Their density-of-states mass, with all bands and valleys, is 3.92 mₑ. At the edge's own wavevector, the next band lies 0.02 eV lower. Among the states within 0.1 eV of the edge, that vertical distance falls to zero.", "The remaining notes are on the crystal's structure and ground state.", "At its size, the gap in r²SCAN is typically 20 to 40% too narrow, by our tests, and can be under half the real one."]}, "run_times": {"this_property": ["Our DFT code, r²SCAN single point with band energies, 6 runs (58 atoms, 18 k-points): from 29 s (bands at 14 k-points) to 5.9 min (bands at 320 k-points) on 16 vCPUs (AMD EPYC), summing to 18 min.", "BoltzTraP2, band interpolation and Boltzmann transport (58 atoms, 4 bands, 349 irreducible k-points): 8 s on 4 vCPUs (Intel Xeon).", "Together these used 4.7 vCPU-hours."]}}